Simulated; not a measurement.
{"molecule": "SnF4(OH2)", "what": "The cross section and rate for the ionisation of aquatetrafluorotin by electrons, with its polarisability, in the gas", "formula": "H2F4OSn", "ligands": {"OH2": "aqua"}, "about": "Each species is calculated as one molecule in vacuum, in its lowest form found. Molecules are chosen to fill series, and some have never been made.", "series": ["The ions of MF4(OH2), in the gas", "The ions of SnF4L (L neutral), in the gas"], "method": {"structure": "The lowest form found of the neutral, a singlet, from starts that the learned potential OrbMol-v2 proposed. It was relaxed in ωB97X-D3(BJ), in PySCF.", "cross_section": "The binary-encounter-Bethe (BEB) model of Kim and Rudd (Phys. Rev. A 50, 3954), a formula with no fitted constant, on the binding and kinetic energies of Hartree–Fock orbitals from PySCF 2.15.1. Those are in def2-TZVP. The level with the largest share (66%) of the orbital that ωB97X-D3(BJ)'s ion lacks is moved to ωB97M-V's vertical ionisation energy, as is any that lies above that, and the others keep Hartree–Fock's energies, which are often too deep. The rates depend strongly on those levels, so they're rougher than the peak. It's the total over all the ions that a collision gives, but leaves out excitation followed by autoionisation. Orbitals of like energies are listed together. Atoms beyond Ne have that basis uncontracted, and SBKJC core potentials, after Huo and Kim (Chem. Phys. Lett. 319, 576). Ionisation from those cores is left out.", "on_G₀W₀'s_levels": "The same sum, on ωB97X-D3(BJ)'s orbitals in that basis, with their binding energies from PySCF's G₀W₀ (density-fitted, by analytic continuation), and with no level moved. Each estimates a band of the photoelectron spectrum, without spin–orbit coupling, though beyond about 20 eV a real band often breaks up into satellites. Levels that DFT puts deeper than 40 eV only keep DFT's energies, and are marked so. A level's make-up is Löwdin's, in the free atoms' orbitals.", "dipole_and_polarisability": "ωB97M-V without its VV10 term, in PySCF, with all electrons in x2c-TZVPPall and diffuse functions. The polarisability is the electronic part alone, from the dipole in small static fields."}, "checks_against_measurements": ["On 13 measured peak cross sections of main-group molecules (etchants, CO2 and halides of Si, Ga, Ge and Sn), BEB on Hartree–Fock's levels is off by a mean of 1.54 Å² (20.6%), and it misses the limits that were set beforehand (20% in values, 50% in their differences, and 85% of those with the right sign). Its mean signed error is -9.8%, and its largest is 3.71 Å². Its differences between related molecules are 38% off, and 10 of the 11 that are clearly not zero have the right sign. On those 13, BEB on G₀W₀'s levels is off by 22.7%, and misses the limits too. On 7 more (alcohols, oxides of nitrogen and C2H2), which are too few to judge, the two are off by 12.5% and 20.6%, or 16.1% and 19.5% with a rough value for SiMe4.", "The rates, and the cross sections away from the peak, aren't checked.", "On 240 measured photoelectron bands up to 20 eV, of 50 small closed-shell molecules with no metal (matched in order), G₀W₀ is off by a mean of 0.24 eV (1.6%) and at most 1.0 eV, which passes the limit of 3% that was set beforehand. On 58 measured first bands of closed shells, many with heavy atoms, G₀W₀ is off by a mean of 0.15 eV (1.3%) and at most 0.5 eV, which passes the limit of 3% that was set beforehand. Radicals' aren't checked.", "On 16 measured polarisabilities (of hydrides, halides, three metallocenes and OsO4), ωB97M-V is off by a mean of 0.31 Å³ (3.6%), which passes the limit of 6% that was set beforehand, as do its trends. It had no case like this one, so this counts as unchecked."], "doubts": ["Some of these results are doubtful; see the notes after them."], "vertical_ionisation_energy_eV": {"ωB97M-V": 14.07, "PBE0-D3(BJ)": 13.43, "r²SCAN-D4": 12.74, "B2GP-PLYP-D3(BJ)": 14.16, "CCSD(T)": 14.47}, "Hartree–Fock_orbitals_[binding_eV,kinetic_eV,electrons]": [[16.5, 74.8, 2, "moved to the ionisation energy"], [16.8, 83.6, 6], [17.4, 82.6, 8], [17.6, 82.3, 2], [18.5, 72.4, 6], [19.4, 62.3, 2], [21.3, 56.9, 2], [22.7, 49.8, 2], [39.8, 72.8, 2], [42.0, 105.0, 6], [42.7, 100.4, 2], [562.6, 794.4, 2], [715.1, 1013.4, 8]], "BEB_cross_section_Å²": {"15 eV": 0.0309, "20 eV": 0.756, "30 eV": 3.41, "50 eV": 6.4, "70 eV": 7.73, "100 eV": 8.38, "200 eV": 7.74, "500 eV": 5.13, "1000 eV": 3.27}, "its_peak": {"eV": 114, "Å²": 8.43}, "BEB_rate_coefficient_for_Maxwellian_electrons_m³_per_s": {"kT = 2 eV": {"value": 1.3e-17, "with_the_methods'_highest_and_lowest_ionisation_energies": [1.2e-17, 1.9e-17]}, "kT = 3 eV": {"value": 2.6e-16, "with_the_methods'_highest_and_lowest_ionisation_energies": [2.5e-16, 3.2e-16]}, "kT = 5 eV": {"value": 3.5e-15, "with_the_methods'_highest_and_lowest_ionisation_energies": [3.4e-15, 3.8e-15]}, "kT = 10 eV": {"value": 3.2e-14, "with_the_methods'_highest_and_lowest_ionisation_energies": [3.1e-14, 3.3e-14]}}, "on_G₀W₀'s_levels": {"G₀W₀_levels_[binding_eV,kinetic_eV,electrons,make-up]": [[14.7, 83.7, 6, "84% F 2p"], [15.0, 84.8, 4, "98% F 2p"], [15.3, 83.0, 8, "96% F 2p"], [16.5, 73.2, 4, "77% F 2p"], [16.7, 69.5, 2, "67% F 2p, 22% O 2p"], [17.7, 62.5, 2, "48% O 2p, 35% F 2p"], [19.5, 54.9, 2, "46% F 2p, 24% O 2p"], [21.6, 50.7, 2, "70% O 2p, 27% H 1s"], [35.1, 78.8, 2, "61% O 2s, 20% H 1s"], [36.0, 104.6, 6, "88% F 2s"], [36.7, 98.0, 2, "84% F 2s"], [525.9, 793.8, 2, "100% O 1s", "DFT's"], [673.4, 1012.9, 8, "100% F 1s", "DFT's"]], "BEB_cross_section_Å²": {"15 eV": 0.0292, "20 eV": 1.55, "30 eV": 4.66, "50 eV": 8.0, "70 eV": 9.38, "100 eV": 9.97, "200 eV": 9.01, "500 eV": 5.88, "1000 eV": 3.73}, "its_peak": {"eV": 108, "Å²": 9.98}, "BEB_rate_coefficient_for_Maxwellian_electrons_m³_per_s": {"kT = 2 eV": 2.9e-17, "kT = 3 eV": 4.9e-16, "kT = 5 eV": 5.6e-15, "kT = 10 eV": 4.4e-14}, "agreement": "Its first level, at 14.58 eV, is 4% above ωB97M-V's vertical ionisation energy. Its peak is 18% above that on Hartree–Fock's levels, and its rate at kT = 3 eV is 92% above theirs."}, "in_ωB97M-V": {"dipole_moment_D": 5.06, "mean_polarisability_Å³": 6.23}, "atoms_in_ωB97X-D3(BJ)_Å": "Sn 0.000 0.000 0.000; F 1.799 0.190 0.595; F 0.311 -0.672 -1.742; F -0.975 1.575 -0.444; F -0.991 -1.406 0.776; O -0.257 1.004 2.034; H -0.732 1.837 1.916; H 0.617 1.204 2.394", "notes_on_the_results": {"doubts": ["ωB97M-V is 0.40 eV from CCSD(T) for the vertical ionisation energy, so the main value is unsure."]}, "run_times": ["ωB97X-D3(BJ) relaxations of a neutral species, with its vibrations, and its single points in four functionals and with spin–orbit coupling, and its ions at that structure, its Hartree–Fock orbitals and its dipole in small fields, in PySCF (8 atoms): 578 s on 8 vCPUs (AMD EPYC).", "ωB97X-D3(BJ) single points of a neutral and its cation, with the neutral's Hartree–Fock orbitals and G0W0 levels, in PySCF (8 atoms): 68 s on 4 vCPUs (Intel Xeon)."]}